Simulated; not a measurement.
{"formula": "Y6BiAs2Se3", "space_group": "C2/m", "property": "relaxed structure and formation energy", "method": {"name": "r²SCAN+rVV10", "program": "dft"}, "notes": ["A learned potential took the relaxation's first steps, and DFT finished it. No distortion of lower symmetry was looked for, except any that an order of spins or orbitals brings, so the crystal may be unstable against one.", "The values with spin–orbit coupling rest on a further run, with no atom moved. All the others leave it out.", "The hull is built from a list of measured and predicted phases of these elements, in the same method. Most of those were relaxed by a learned potential and then loosely by DFT, which in a few left the potential's cell as it was.", "In our tests the cohesive energies of 22 transition metals missed by 0.4 eV per atom on average, and a compound carries its elements' errors in proportion.", "Without spin–orbit coupling, which lowers free atoms of Tl, Pb, Bi and Po, the cohesive energy is too high.", "The states at the Fermi level are averaged over about 0.1 eV.", "A label such as Y1 counts that element's sites, in the structure's order.", "The formation energy is relative to hcp Y (ferromagnetic in r²SCAN+rVV10, unlike the real metal; the moments lower that metal by about 40 meV per Y atom), rhombohedral Bi, grey As and trigonal Se.", "Our list of phases has no other structure of this formula, so none was compared."], "structure": {"cell": {"a": 18.046, "b": 4.139, "c": 8.306, "beta": 102.85}, "sites": [["Y", "4i", 0.1708, 0, 0.5775], ["Y", "4i", 0.1729, 0, 0.1], ["Y", "4i", 0.4946, 0, 0.7334], ["Bi", "2a", 0, 0, 0], ["As", "4i", 0.3324, 0, 0.6644], ["Se", "2c", 0, 0, 0.5], ["Se", "4i", 0.3363, 0, 0.1664]], "relaxed_in": "r²SCAN+rVV10", "before_relaxation": {"source": "a calculated one from the Alexandria database", "space_group": "C2/m", "cell": {"a": 18.169, "b": 4.165, "c": 8.363, "beta": 102.89}, "sites": [["Y", "4i", 0.1707, 0, 0.5772], ["Y", "4i", 0.1735, 0, 0.1006], ["Y", "4i", 0.4945, 0, 0.7321], ["Bi", "2a", 0, 0, 0], ["As", "4i", 0.3323, 0, 0.6644], ["Se", "2c", 0, 0, 0.5], ["Se", "4i", 0.3365, 0, 0.1666]]}}, "values": {"formation_energy_eV_per_atom": -1.843, "energy_above_hull_meV_per_atom": 30, "cohesive_energy_eV_per_atom": 5.41, "band_gap_eV": 0.0, "states_at_fermi_level_per_eV_per_atom": 0.34, "unenhanced_sommerfeld_coefficient_mJ_per_K2_per_mol_of_atoms": 0.81, "density_g_per_cm3": 6.2, "volume_Å3_per_atom": 25.2, "magnetic_order": "none", "formation_energy_with_spin_orbit_eV_per_atom": -1.839, "band_gap_with_spin_orbit_eV": 0.0, "states_at_fermi_level_with_spin_orbit_per_eV_per_atom": 0.34, "dimensions_of_bonding": 3, "is_polar": false, "nearest_neighbours_Å": {"Y–As": 2.85, "Y–Se": 2.85, "Y–Bi": 3.02}, "neighbours": {"Y1": "3 As (1 at 2.85 and 2 at 2.88 Å) and 3 Se (2 at 2.99 and 1 at 3.01 Å) [YAs₃Se₃ octahedron]", "Y2": "2 As at 2.86 Å, 3 Se (1 at 2.88 and 2 at 3.01 Å) and 1 Bi at 3.05 Å", "Y3": "3 Se (2 at 2.85 and 1 at 2.98 Å), 1 As at 2.85 Å and 2 Bi at 3.02 Å [YSe₃As, with angles of 90, 93 and 176°]", "Bi": "6 Y (4 at 3.02 and 2 at 3.05 Å) [octahedron, angles 86 to 94°]", "As": "6 Y (2 at 2.85, 2 at 2.86 and 2 at 2.88 Å)", "Se1": "6 Y (4 at 2.85 and 2 at 3.01 Å)", "Se2": "6 Y at 2.88 to 3.01 Å"}, "shortest_distances_of_other_pairs_Å": {"Y–Y": 3.93}, "lowest_mixture_of_other_formulas": [{"formula": "Y3AsSe2", "space_group": "Immm", "share_of_atoms": 0.5, "formation_energy_eV_per_atom": -2.027, "structure_is_from": "Alexandria"}, {"formula": "Y2AsSe", "space_group": "I4_1/amd", "share_of_atoms": 0.333, "formation_energy_eV_per_atom": -2.007, "structure_is_by_analogy": true}, {"formula": "YBi", "space_group": "Fm-3m", "share_of_atoms": 0.167, "formation_energy_eV_per_atom": -1.141, "structure_is_from": "the Materials Project"}], "energy_above_that_mixture_meV_per_atom": 30}, "notes_on_the_results": {"notes": ["Through its 3 As and 3 Se, Y1 shares edges with 12 Y, and corners with 6 Y (Y–As/Se–Y 175 to 180°). Through its 2 As and 3 Se, Y2 shares edges with 8 Y, and corners with 9 Y (Y–As/Se–Y 93 to 177°). Through its 1 As and 3 Se, Y3 shares edges with 5 Y, and corners with 10 Y (Y–Se/As–Y 93 to 180°). That count leaves out Bi.", "No lower state came from starting with parallel spins."], "on_the_method": {"known_error": "On compounds with a large volume per atom in our tests, it missed measured formation enthalpies by 0.06 eV per atom and volumes by 1.7% on average. Its competing phases and elements may have used any of our builds. Put on one zero, their energies agreed within 0.13 meV per atom in nine of ten, but about one magnetic run in fifty ended in another state."}}, "run_times": {"relaxation_and_ground_state": ["The learned potential PET-MAD, first guess at the structure, which DFT may not use (12 atoms): 12 s on 4 vCPUs (Intel Xeon).", "r²SCAN+rVV10 single point (12 atoms, 36 k-points, spin-polarised): 20 s on 4 vCPUs (AMD EPYC).", "r²SCAN+rVV10 single point, 4 runs (12 atoms): from 8 s (120 k-points, light settings) to 14 s (288 k-points) on 16 vCPUs (AMD EPYC), summing to 46 s.", "r²SCAN+rVV10 relaxation (12 atoms, 144 k-points, 5 steps): 22 s on 16 vCPUs (AMD EPYC).", "r²SCAN+rVV10 single point with band energies (12 atoms, 160 k-points, bands at 225 k-points): 16 s on 16 vCPUs (AMD EPYC).", "r²SCAN+rVV10 single point with density of states (12 atoms, 80 k-points, 640-point k-mesh for the density of states): 19 s on 16 vCPUs (AMD EPYC).", "r²SCAN+rVV10+SOC single point with density of states (12 atoms, 80 k-points, 640-point k-mesh for the density of states): 57 s on 16 vCPUs (AMD EPYC).", "Together these used 45 vCPU-minutes."]}}